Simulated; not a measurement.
{"formula": "Tl3CoCl5", "space_group": "I4/mcm", "property": "lattice thermal conductivity", "of": {"temperature_K": 300}, "method": {"name": "harmonic phonons by finite displacements in r²SCAN+U+rVV10", "program": "Our DFT code for the forces and phonopy 4.13 for the interpolation, with our own scripts for the force constants and sums", "known_error": "In our tests of r²SCAN, 11 of 136 crystals with a measured structure had an imaginary mode, and in 7 crystals whose lowest mode was at 20i to 73i cm⁻¹, VASP's lay within 9 cm⁻¹ of it."}, "notes": ["Wavevectors q are in the reciprocal axes of the conventional cell.", "The vibrations are calculated without spin–orbit coupling, which can shift them with such heavy atoms.", "The remaining notes are on the crystal's structure and ground state.", "In our tests on five chlorides and bromides, the gap in r²SCAN with a U was up to 1.5 eV too narrow.", "r²SCAN+U+rVV10 can choose the wrong magnetic order, or give one to a crystal that really has none."], "caution": "Some of these results are doubtful; see the notes after them.", "structure": {"cell": {"a": 8.222, "c": 14.502}, "sites": [["Tl", "4a", 0, 0, 0.25], ["Tl", "8h", 0.1559, 0.6559, 0], ["Co", "4b", 0, 0.5, 0.25], ["Cl", "4c", 0, 0, 0], ["Cl", "16l", 0.1548, 0.6548, 0.3453]], "relaxed_in": "r²SCAN+U+rVV10 (U = 2.3 eV on Co)", "starting_structure": "a measured one from the Crystallography Open Database"}, "values": {"conductivity_W_per_m_K": null}, "ground_state": {"method": "r²SCAN+U+rVV10", "program": "our DFT code", "energy_above_hull_meV_per_atom": 3, "magnetic_order": "antiferromagnetic"}, "notes_on_the_results": {"notes": ["No conductivity was calculated, since the Boltzmann equation needs every phonon to be real.", "There are imaginary modes at 4 of the 4 wavevectors that were calculated. The lowest calculated mode is 30i cm⁻¹ at the zone-boundary point q = (0, 0, 1). It has 62% of its kinetic energy on Tl and 38% on Cl, and moves the atoms mostly along c. Cl moves furthest. So the crystal would distort at 0 K, unless zero-point motion prevents it. Heat can make such a structure stable, which harmonic phonons can't show."]}, "run_times": {"this_property": ["Our DFT code, r²SCAN+U+rVV10 single point, 42 runs (spin-polarised): from 23 s (18 atoms, 4×4×4 k-mesh) to 2.1 min (36 atoms, 32 k-points) on 16 vCPUs (AMD EPYC), summing to 62 min.", "Our DFT code, PBEsol+U single point, 4 runs (18 atoms, spin-polarised): from 12 s (16 k-points, light settings) to 20 s (3×3×3 k-mesh) on 4 vCPUs (AMD EPYC), summing to 63 s.", "Our DFT code, PBEsol+U search for the lowest filling of the orbitals, 2 runs (18 atoms, 9 k-points, spin-polarised, light settings): 11 to 29 s each on 4 vCPUs (AMD EPYC).", "Our DFT code, PBEsol+U relaxation, 2 runs (18 atoms, spin-polarised): 13 s (3×3×3 k-mesh, 5 steps) and 15 s (75 k-points, 2 steps) on 16 vCPUs (AMD EPYC).", "Our DFT code, PBEsol+U single point with band energies, 6 runs (18 atoms, 75 k-points, spin-polarised): from 15 s (bands at 12 k-points) to 24 s (bands at 38 k-points) on 16 vCPUs (AMD EPYC), summing to 1.8 min.", "Our DFT code, PBEsol+U DFPT permittivity and Born charges with their ground state (18 atoms, 32 k-points, further k-points of its own for the field's response, spin-polarised): 63 s on 16 vCPUs (AMD EPYC).", "phonopy, phonon spectrum and thermal properties from given force constants (18 atoms): 3 s on 4 vCPUs (AMD EPYC).", "phonopy, phonon density of states from given force constants (18 atoms): 2 s on 4 vCPUs (AMD EPYC).", "Together these used 17 vCPU-hours."]}}